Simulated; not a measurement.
{"formula": "Ba3Ga3Ge2", "space_group": "Cmcm", "property": "orbital make-up of the electronic states", "method": {"name": "r²SCAN, with Löwdin's projections of the states", "program": "our DFT code", "known_error": "In our tests on 61 crystals, our DFT code and VASP agreed within 0.05 eV on a centre and 1 point on a share nine times in ten, but another choice of orbitals often changes a share by 10 to 60% of itself, and typically moves a centre by 0.1 eV, or by 0.3 for an early metal's d and 0.7 for a metal's p."}, "notes": ["Our DFT code projects the states on free atoms' orbitals, made orthogonal by Löwdin's method, and our own script averages over energy, so counts and shares are approximate.", "A shell's centre is the mean energy of the middle 80% of its filled states, over all its element's atoms, and its marks are the means around their 10% and 90% points. Its count includes its share of the bonds, so a formally empty shell has one too.", "Energies are from the Fermi level, and states are counted down to −17 eV. A shell may have gaps between its marks, so its centre is a mean and needn't be a level. Weight in a distant band can pull a mark far out, and the centre too.", "Densities of states are of both spins, and are converged to about 5%, except beside narrow peaks and in dips. Those at the Fermi level are averaged over about 0.1 eV, so beside a steep edge they take in its tail.", "The rest of the states lies in shells that aren't named, such as most elements' outer s, or in no orbital, as between the atoms. Most metals' empty p shells aren't projected on, so their neighbours' counts and shares take in part of that weight.", "The empty d shell of Ba is projected on for the shares, and not for the counts.", "The d shell of Ba is wide enough to take in part of the neighbours' states, so its weight at the Fermi level can be too high.", "These states are calculated without spin–orbit coupling, which would split Ba 5p."], "values": {"filled_shells": {"Ba 5p": {"electrons_per_atom": 6.0, "centre_eV": -13.96, "lower_mark_eV": -14.2, "upper_mark_eV": -13.4}, "Ga 4s": {"electrons_per_atom": 1.3, "centre_eV": -6.36, "lower_mark_eV": -9.4, "upper_mark_eV": -3.0}, "Ga 4p": {"electrons_per_atom": 2.5, "centre_eV": -2.55, "lower_mark_eV": -9.0, "upper_mark_eV": -0.6}, "Ge 4s": {"electrons_per_atom": 1.4, "centre_eV": -8.49, "lower_mark_eV": -9.9, "upper_mark_eV": -4.6}, "Ge 4p": {"electrons_per_atom": 3.4, "centre_eV": -2.41, "lower_mark_eV": -6.7, "upper_mark_eV": -0.9}}, "states_at_the_fermi_level_per_eV_per_atom": 0.27, "mean_states_per_eV_per_atom_in_ranges_from_the_fermi_level": {"−1.5 to 0 eV": 0.52, "−0.3 to 0 eV": 0.26, "0 to 0.3 eV": 0.44, "0 to 1.5 eV": 0.55}, "shares_at_the_fermi_level_percent": {"Ba 5d": 47, "Ga 4p": 33, "Ge 4p": 11, "Ga 4s": 3, "Ge 4s": 1, "the rest": 4}, "states_at_the_fermi_level_per_eV_per_atom_of_its_element": {"Ba 5d": 0.34, "Ga 4s": 0.024, "Ga 4p": 0.24, "Ge 4s": 0.014, "Ge 4p": 0.11}}, "structure": {"cell": {"a": 4.362, "b": 12.791, "c": 16.921}, "sites": [["Ba", "4c", 0, 0.0234, 0.25], ["Ba", "8f", 0, 0.3338, 0.0943], ["Ga", "4c", 0, 0.7431, 0.25], ["Ga", "8f", 0, 0.067, 0.0507], ["Ge", "8f", 0, 0.3744, 0.6176]], "relaxed_in": "r²SCAN", "starting_structure": "a calculated one from the Alexandria database"}, "ground_state": {"method": "r²SCAN", "program": "our DFT code", "energy_above_hull_meV_per_atom": 53, "magnetic_order": "none"}, "notes_on_the_results": {"notes": ["Within 1.5 eV of the Fermi level the density of states, per eV and atom and averaged over about 0.1 eV, is highest (1.08) at the lower end of that range. Within 1.5 eV of the Fermi level it is lowest (0.26) at −0.10 eV."]}, "run_times": {"this_property": ["Our DFT code, r²SCAN single point with density of states, 2 runs (16 atoms, 243 k-points, 1,024-point k-mesh for the density of states): 1.8 to 1.9 min each on 16 vCPUs (AMD EPYC).", "Of these, the runs added for the analysis of the shells (methods run: r²SCAN) used 30 vCPU-minutes.", "Of these, the runs added for the analysis of the Fermi level (methods run: r²SCAN) used 28 vCPU-minutes.", "A calculation may also rest on runs that weren't added for it."]}}